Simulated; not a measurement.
{"formula": "Ca2RuGa", "space_group": "R3m", "property": "one free layer's structure and bands, and the energy to peel it off the crystal", "method": {"name": "r²SCAN+rVV10", "program": "dft", "known_error": "Layers with moments or a Hubbard U are all but untested against measurement, and in our tests of r²SCAN+rVV10 on others its exfoliation energies lay within the wide scatter of measurements for three crystals and 35% under the one measurement for a fourth, and of gapless layers only graphene has been compared, whose work function it put 0.3 eV too low."}, "notes": ["The layer's values leave out spin–orbit coupling.", "The free layer keeps the order of spins that it has within the crystal, and no other was tried.", "r²SCAN can give a metal moments that the real one lacks, so the layer's may be false, and so may the bands that it has with them.", "The layer was relaxed with about 14 Å of vacuum between its images, keeping its symmetry, and wasn't tested for distortions or unstable vibrations. Its cell is converged to about 0.3% by its stress, with any steps made between relaxations in fixed cells.", "The space group and the ground state are the bulk crystal's, as are the sizes of the errors in the later notes, though their warnings about the method hold for the layer too."], "caution": "Some of these results are doubtful; see the notes after them.", "values": {"exfoliation_energy_meV_per_Å2": 41.3, "exfoliation_energy_meV_per_atom": 159, "layer_band_gap_eV": 0.0, "layer_states_at_fermi_level_per_eV_per_atom": 0.75, "layer_work_function_eV": 2.69, "layer_magnetic_order": "ferromagnetic", "layer_net_moment_μB_per_formula_unit": 0.31, "layer_thickness_between_outermost_nuclei_Å": 3.67, "layer_strain_when_freed_percent": 0.7, "layer_spacing_in_the_crystal_Å": 7.21, "shortest_contact_between_layers_Å": 4.18}, "structure": {"free_layer": {"layer_group_in_its_standard_setting": "p-6m2", "cell": {"a": 4.242, "b": 4.242, "gamma": 120.0}, "columns": ["element", "x", "y", "height_Å"], "atoms": [["Ca", 0.0, 0.0, -1.834], ["Ca", 0.0, 0.0, 1.834], ["Ru", 0.3333, 0.6667, 0.0], ["Ga", 0.6667, 0.3333, 0.0]], "relaxed_in": "r²SCAN+rVV10"}, "bulk_crystal": {"cell": {"a": 4.213, "c": 21.634}, "sites": [["Ca", "3a", 0, 0, 0], ["Ca", "3a", 0, 0, 0.176], ["Ru", "3a", 0, 0, 0.4207], ["Ga", "3a", 0, 0, 0.7549]], "relaxed_in": "r²SCAN+rVV10", "starting_structure": "a calculated one from the Alexandria database"}}, "ground_state": {"method": "r²SCAN+rVV10", "program": "dft", "energy_above_hull_meV_per_atom": 93, "magnetic_order": "ferromagnetic", "kind_of_order_is_decided_in_this_method": false}, "notes_on_the_results": {"notes": ["Those differ slightly, which adds to the error of any difference between the runs, and can by itself fail a check.", "The shortest contact between the crystal's layers is Ca–Ca, which may be partly a chemical bond, unlike those in the van der Waals crystals of our tests.", "The remaining notes are on the crystal's structure and ground state.", "The magnetic order is undecided, since a rougher run with opposed spins, which are slight within the atomic spheres, ended near or below parallel spins and wasn't followed up. DFT often gives a metal weak moments that the real one lacks, so this one's may not be real."]}, "run_times": {"this_property": ["r²SCAN+rVV10 single point, 4 runs (4 atoms, 1,521 k-points, spin-polarised): 63 s to 2.6 min each on 16 vCPUs (AMD EPYC), summing to 6.9 min.", "r²SCAN+rVV10 single point, 3 runs (4 atoms, 169 k-points, spin-polarised, cell with vacuum): 52 to 72 s each on 4 vCPUs, summing to 3.2 min.", "r²SCAN+rVV10 relaxation in a fixed cell, 3 runs (4 atoms, 169 k-points, spin-polarised, cell with vacuum): from 50 s to 69 s (both of those: 3 steps) on 16 vCPUs (AMD EPYC), summing to 3.0 min.", "r²SCAN+rVV10 single point with band energies (4 atoms, 169 k-points, bands at 96 k-points, spin-polarised, cell with vacuum): 34 s on 16 vCPUs (AMD EPYC).", "Together these used 3.0 vCPU-hours."]}}